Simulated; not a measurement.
{"formula": "Sc4Ir7Ge6", "space_group": "Im-3m", "property": "orbital make-up of the electronic states", "method": {"name": "r²SCAN, with Löwdin's projections of the states", "program": "our DFT code", "known_error": "In our tests on 61 crystals, our DFT code and VASP agreed within 0.05 eV on a centre and 1 point on a share nine times in ten, but another choice of orbitals often changes a share by 10 to 60% of itself, and typically moves a centre by 0.1 eV, or by 0.3 for an early metal's d and 0.7 for a metal's p."}, "notes": ["Our DFT code projects the states on free atoms' orbitals, made orthogonal by Löwdin's method, and our own script averages over energy, so counts and shares are approximate.", "A shell's centre is the mean energy of the middle 80% of its filled states, over all its element's atoms, and its marks are the means around their 10% and 90% points. Its count includes its share of the bonds, so a formally empty shell has one too.", "Energies are from the Fermi level, and states are counted down to −12 eV, or −17 for Sc 3d, Ge 4s and Ge 4p. A shell may have gaps between its marks, so its centre is a mean and needn't be a level. Weight in a distant band can pull a mark far out, and the centre too.", "Densities of states are of both spins, and are converged to about 5%, except beside narrow peaks and in dips. Those at the Fermi level are averaged over about 0.1 eV, so beside a steep edge they take in its tail.", "The rest of the states lies in shells that aren't named, such as most elements' outer s, or in no orbital, as between the atoms. Most metals' empty p shells aren't projected on, so their neighbours' counts and shares take in part of that weight.", "The d shell of Sc is wide enough to take in part of the neighbours' states, so its weight in the filled states and at the Fermi level can be too high.", "These states are calculated without spin–orbit coupling, which would split Ir 5d."], "values": {"filled_shells": {"Sc 3d": {"electrons_per_atom": 1.8, "centre_eV": -2.97, "lower_mark_eV": -6.9, "upper_mark_eV": -0.7}, "Ir 5d": {"electrons_per_atom": 8.0, "centre_eV": -3.18, "lower_mark_eV": -5.6, "upper_mark_eV": -1.1}, "Ge 4s": {"electrons_per_atom": 1.4, "centre_eV": -9.61, "lower_mark_eV": -11.4, "upper_mark_eV": -4.4}, "Ge 4p": {"electrons_per_atom": 3.0, "centre_eV": -4.02, "lower_mark_eV": -6.9, "upper_mark_eV": -1.1}}, "states_at_the_fermi_level_per_eV_per_atom": 0.38, "mean_states_per_eV_per_atom_in_ranges_from_the_fermi_level": {"−1.5 to 0 eV": 0.61, "−0.3 to 0 eV": 0.41, "0 to 0.3 eV": 0.37, "0 to 1.5 eV": 0.31}, "shares_at_the_fermi_level_percent": {"Ir 5d": 51, "Sc 3d": 27, "Ge 4p": 11, "Ge 4s": 1, "the rest": 10}, "states_at_the_fermi_level_per_eV_per_atom_of_its_element": {"Sc 3d": 0.44, "Ir 5d": 0.48, "Ge 4s": 0.009, "Ge 4p": 0.12}}, "structure": {"cell": {"a": 8.147}, "sites": [["Sc", "8c", 0.25, 0.25, 0.25], ["Ir", "2a", 0, 0, 0], ["Ir", "12d", 0.25, 0, 0.5], ["Ge", "12e", 0.3131, 0, 0]], "relaxed_in": "r²SCAN", "starting_structure": "a calculated one from the Materials Project"}, "ground_state": {"method": "r²SCAN", "program": "our DFT code", "energy_above_hull_meV_per_atom": 0, "magnetic_order": "none"}, "notes_on_the_results": {"notes": ["Within 1.5 eV of the Fermi level the density of states, per eV and atom and averaged over about 0.1 eV, is highest (1.21) at −1.20 eV. It stays above half of that from −2.08 to −0.93 eV. Within 1.5 eV of the Fermi level it is lowest (0.055) at +0.60 eV."]}, "run_times": {"this_property": ["Our DFT code, r²SCAN single point with density of states (17 atoms, 6×6×6 k-mesh, 12×12×12 k-mesh for the density of states): 19 s on 16 vCPUs (AMD EPYC)."]}}